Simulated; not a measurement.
{"formula": "LaPd2Ga3", "space_group": "P6/mmm", "property": "electron–phonon coupling and superconductivity", "method": {"name": "Harmonic phonons and their coupling to the electrons by linear response in r²SCAN, without spin–orbit coupling, and then the isotropic Eliashberg equations, with an assumed μ* of 0.13, the conventional value (arXiv:cond-mat/9604124), which we take at the phonons' root mean square energy", "program": "dft", "known_error": "In our tests on 39 superconductors it gave 0.3 to 5.5 times the measured transition temperature, and typically 1.3 times, on 20 its λ was typically 1.5 times the value inferred from experiment, and a few metals that hardly superconduct, or don't, got transitions of up to 12 K."}, "notes": ["The mesh of phonons stands for a supercell 13 Å wide. The electrons' smearing of 0.4 eV, with which the phonons were calculated, can hide a weak charge-density wave. For the sums over the Fermi surface, the phonons and their coupling were interpolated onto a much denser mesh.", "Our own script gets the gap at 0 K, which is Δ and not 2Δ, from the isotropic transition by Mitrović's fit, the coherence length from that gap, and the penetration depth from λ and the plasma energy, as means over directions for a crystal without defects."], "structure": {"cell": {"a": 5.434, "c": 4.301}, "sites": [["La", "1a", 0, 0, 0], ["Pd", "2c", "1/3", "2/3", 0], ["Ga", "3g", 0.5, 0, 0.5]], "relaxed_in": "r²SCAN", "starting_structure": "a measured one from the Crystallography Open Database"}, "values": {"electron_phonon_coupling_lambda": 0.53, "lambda_by_the_element_that_moves": {"La": 0.1, "Pd": 0.19, "Ga": 0.24}, "three_lowest_branches_share_of_lambda_percent": 24, "most_strongly_coupled_share_of_the_zone_that_gives_half_of_lambda_percent": 41, "superconducting_temperature_K": 1.2, "superconducting_temperature_at_other_mu_star_K": {"0.10": 1.9, "0.16": 0.66}, "superconducting_temperature_anisotropic_K": 1.6, "superconducting_temperature_by_mcmillans_formula_K": 1.3, "superconducting_temperature_by_allen_and_dynes_formula_K": 1.3, "superconducting_gap_meV": 0.18, "gap_spread_percent": 98, "london_penetration_depth_nm": 43, "coherence_length_nm": 590, "sommerfeld_coefficient_with_phonon_enhancement_mJ_per_K2_per_mol_of_formula_units": 8.1, "states_of_both_spins_at_fermi_level_per_eV_per_atom": 0.37, "plasma_energy_eV": 5.7, "root_mean_square_fermi_speed_1e6_m_per_s": 0.78, "coupling_weighted_logarithmic_mean_phonon_energy_meV": 12, "coupling_weighted_root_mean_square_phonon_energy_meV": 13, "lambda_times_mean_square_phonon_energy_meV2": 91, "phonon_energy_below_which_half_of_lambda_lies_meV": 11, "highest_phonon_energy_meV": 31}, "ground_state": {"method": "r²SCAN", "program": "dft", "energy_above_hull_meV_per_atom": 20, "magnetic_order": "none"}, "notes_on_the_results": {"notes": ["The anisotropic transition temperature is from equations that let the gap vary over the Fermi surface, and follow the density of states away from the Fermi level. At a quarter of that temperature, the middle 90% of the states at the Fermi level have gaps of 0.10 to 0.30 meV, a spread of 98% of their mean.", "With an eighth of the points on the mesh for the Fermi surface, λ comes out within 1%, and the transition within 0.1 K. The full mesh's density of states is within 3% of the converged one. The phonons' own mesh wasn't refined. The phonons were calculated directly at none of the wavevectors that would double the primitive cell, so an instability there could be missed."]}, "run_times": {"this_property": ["r²SCAN single point, 2 runs (6 atoms): 6 s (150 k-points) and 7 s (972 k-points) on 4 vCPUs (Intel Xeon 6975P-C).", "r²SCAN relaxation (6 atoms, 441 k-points, 4 steps): 11 s on 4 vCPUs (AMD EPYC).", "r²SCAN DFPT electron–phonon coupling with its ground state, Boltzmann resistivity and Eliashberg equations (6 atoms, 9×9×9 k-mesh, 3×3×3 q-mesh, 20×20×20 fine k- and q-mesh): 5.2 min on 60 vCPUs (AMD EPYC).", "Together these used 5.2 vCPU-hours."]}}